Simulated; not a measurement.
{"formula": "Y3AgAl3Si2", "space_group": "P-62m", "property": "Bader charges", "method": {"name": "r²SCAN, with Bader's analysis of the density", "program": "our DFT code", "known_error": "In our tests on over 100 crystals, our DFT code's and VASP's mean charges of an element differed by 0.01 e in the median, and by about 0.3 e at most, in perchlorates, where our DFT code's match a calculation with all the electrons."}, "notes": ["A Bader charge is not an oxidation state: in a salt it's usually smaller, and in an alloy it also counts how the atoms share the space.", "Our own script averages the atoms' charges, and gives any maximum of the density on a bond between two like atoms of a non-metal or metalloid to those atoms.", "Electrons between the atoms, as in an electride, count as an atom's unless the density has a maximum there."], "values": {"mean_charges_e": {"Y": 1.55, "Ag": -2.01, "Al": 0.66, "Si": -2.32}, "mean_basin_volumes_Å3": {"Y": 15.9, "Ag": 27.1, "Al": 14.8, "Si": 29.9}}, "structure": {"cell": {"a": 6.956, "c": 4.272}, "sites": [["Y", "3f", 0.4168, 0, 0], ["Ag", "1a", 0, 0, 0], ["Al", "3g", 0.7566, 0, 0.5], ["Si", "2d", "1/3", "2/3", 0.5]], "relaxed_in": "r²SCAN", "starting_structure": "a calculated one from the Alexandria database"}, "ground_state": {"method": "r²SCAN", "program": "our DFT code", "energy_above_hull_meV_per_atom": 10, "magnetic_order": "none"}, "run_times": {"this_property": ["Our DFT code, r²SCAN single point with Bader charges (9 atoms, 588 k-points): 26 s on 4 vCPUs (AMD EPYC)."]}}